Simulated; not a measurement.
{"formula": "BaTiO3", "space_group": "Pm-3m", "property": "relaxed structure and ground state", "method": {"name": "BLYP", "program": "dft", "in_general": "The crystal is relaxed with density functional theory in a plane-wave PAW code, using BLYP, a GGA functional, with spin. DFT starts from a learned potential's guess (PET-MAD or PET-OMat) where that lies near the starting structure, and from the starting structure too where the guess goes far. A few collinear magnetic orders are tried wherever a moment survives, and the relaxation keeps the starting symmetry unless such an order lowers it. All this is at 0 K, for perfectly ordered crystals, without zero-point energy, spin–orbit coupling, a Hubbard U or long-range dispersion forces."}, "values": {"volume_Å3_per_atom": 13.43, "density_g_per_cm3": 5.77, "formation_energy_eV_per_atom": -3.187, "band_gap_eV": 1.73, "least_direct_gap_eV": 1.88, "magnetic_order": "none"}, "structure": {"cell": {"a": 4.064}, "sites": [["Ba", "1a", 0, 0, 0], ["Ti", "1b", 0.5, 0.5, 0.5], ["O", "3c", 0, 0.5, 0.5]], "relaxed_in": "BLYP", "starting_structure": "a calculated one from the Materials Project", "before_relaxation": {"space_group": "Pm-3m", "cell": {"a": 3.993}, "sites": [["Ba", "1a", 0, 0, 0], ["Ti", "1b", 0.5, 0.5, 0.5], ["O", "3c", 0, 0.5, 0.5]]}}, "measured": ["Measured at 298 K, in space group P4mm: a = 3.990 Å and c = 4.023 Å (Aimi et al., Journal of the Ceramic Society of Japan, 2020; COD 1559964). The relaxed volume is 4.8% larger. The relaxed crystal is more symmetric than the measured one: its cell's shape differs by strains of up to 0.6%, and its atoms are displaced by up to 0.11 Å."], "notes_on_the_results": {"notes": ["Relaxed BaTiO₃: space group Pm-3m, 5 atoms in the primitive cell, 13.43 Å³ per atom, 5.77 g/cm³", "Neighbours: Ba has 12 O at 2.87 Å [BaO₁₂ cuboctahedron]. Ti has 6 O at 2.03 Å [TiO₆ octahedron]. O has 2 Ti at 2.03 Å (180° apart) and 4 Ba at 2.87 Å. The shortest Ba–Ti distance is 3.52 Å.", "Formation energy: −3.187 eV per atom, from bcc Ba (space group Im-3m), hcp Ti (space group P6_3/mmc) and O₂ molecules.", "Magnetism: no moments survive from a start with parallel spins.", "Band gap (BLYP): 1.73 eV, indirect, from R to Γ. The least direct gap is 1.88 eV, at Γ."]}, "run_times": {"this_calculation": ["The learned potential PET-MAD, first guess at the structure, which DFT may not use (5 atoms): 10 s on 4 vCPUs (AMD EPYC).", "BLYP single point, 2 runs (5 atoms): 1 s (9×9×9 k-mesh) and 4 s (128 k-points, spin-polarised) on 4 vCPUs (AMD EPYC).", "BLYP relaxation (5 atoms, 128 k-points, 4 steps): 3 s on 4 vCPUs (AMD EPYC).", "BLYP single point with band energies, 2 runs (5 atoms, 128 k-points): 1 s (bands at 49 k-points) and 1 s (bands at 4 k-points) on 4 vCPUs (AMD EPYC).", "Together these used 80 vCPU-seconds."]}}